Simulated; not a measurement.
{"material": "amorphous Al₀.₆Si₀.₄O₁.₇ on monolayer MoS₂", "family": "amorphous insulators on monolayer channels", "design": {"channel": "MoS2", "host": "Al", "guest": "Si", "share": 0.4, "nitrogen": 0}, "what": "one cell of amorphous Al₀.₆Si₀.₄O₁.₇", "formula": "Al26O73Si17", "method": "Quenched from the melt with the learned potential PET-MAD, which also gave the vibrations, and relaxed with its cell in r²SCAN (our DFT code). The gap with vibrations is from one snapshot, so its difference from the gap at rest is noisy. A gap is at Γ. It passes over one filled level for every 20 anions, and up to as many empty ones that are spread over fewer than ten atoms. The optical permittivity is from r²SCAN in VASP.", "check_against_measurements": {"summary": "This method failed its check, against 20 barriers for holes by photoemission on MoS₂ and WS₂ of one or more layers. A change of insulator was 1.31 eV off (root mean square), where 0.5 was allowed and predicting no change gives 1.28. The values were 1.0 eV off, and the worst, one each of TiO₂ and ZnO, 2.5 eV. Three changes of channel on silica were 0.95 eV off, against 0.57. Six conduction edges by internal photoemission were from 0.4 eV too low to 1.4 eV too high. These figures are from before hydrogen was tethered to the anions in the melt. The channel's gap, which the barrier for electrons subtracts, is unchecked, as are the density, the permittivity and the bonds.", "properties": {}}, "caveats": ["By our own rule, a cell is partly crystallised if its cations' strongest Bragg peak is over half a perfect crystal's. Glassy ones have 0.15 to 0.4 of it, and some lie between.", "The hybrid's gaps of these glasses can miss those of real films by about 2 eV either way. Silica's is 9.9 eV against a measured 8.9 (Afanas'ev and Stesmans, 2000)."], "quench_ps": 13.8, "partly_crystallised": false, "density_g_cm3": 2.517, "optical_permittivity_zz": 2.374, "gap_ev": {"r2scan": 4.791, "hse06": 5.903, "dielectric_dependent_pbe0": 8.409, "dielectric_dependent_pbe0_with_vibrations": 8.088}, "cations": {"Al": {"anions_around": 4.192, "median_bond_angstrom": 1.792}, "Si": {"anions_around": 4.0, "median_bond_angstrom": 1.613}}, "largest_force_left_ev_angstrom": 0.032, "structure_from_learned_potential": {"lattice_angstrom": [[11.629, 0.0, 0.0], [0.0, 11.629, 0.0], [0.0, 0.0, 11.629]], "sites_fractional": [["O", 0.1148, 0.052, 0.1271], ["Al", 0.4734, 0.3662, 0.2246], ["O", 0.4308, 0.2607, 0.9674], ["O", 0.6558, 0.1383, 0.6825], ["Al", 0.0564, 0.2648, 0.93], ["O", 0.8682, 0.007, 0.1023], ["Si", 0.9424, 0.8797, 0.3896], ["Si", 0.1067, 0.6533, 0.7826], ["Si", 0.698, 0.4715, 0.5937], ["O", 0.2873, 0.34, 0.7643], ["O", 0.0211, 0.409, 0.9057], ["Al", 0.3051, 0.5923, 0.9002], ["O", 0.0487, 0.4189, 0.172], ["Si", 0.4576, 0.1701, 0.0682], ["O", 0.894, 0.0919, 0.6144], ["Si", 0.0661, 0.5549, 0.2053], ["Al", 0.2044, 0.9603, 0.3733], ["Al", 0.9093, 0.9413, 0.6501], ["O", 0.6233, 0.9829, 0.2394], ["Si", 0.147, 0.5498, 0.4549], ["O", 0.124, 0.7544, 0.6965], ["O", 0.7183, 0.3362, 0.6335], ["O", 0.5393, 0.0694, 0.0214], ["O", 0.225, 0.5756, 0.7632], ["O", 0.7075, 0.9136, 0.9689], ["Si", 0.3782, 0.8412, 0.998], ["O", 0.6467, 0.0188, 0.5072], ["O", 0.0576, 0.9458, 0.3482], ["Si", 0.8313, 0.8878, 0.0443], ["O", 0.8229, 0.5161, 0.5558], ["O", 0.616, 0.474, 0.4811], ["Si", 0.2943, 0.1327, 0.5387], ["O", 0.9654, 0.8544, 0.5309], ["O", 0.2608, 0.0948, 0.41], ["O", 0.3065, 0.4661, 0.9812], ["O", 0.148, 0.7722, 0.1331], ["O", 0.2431, 0.6323, 0.5174], ["Al", 0.8488, 0.6985, 0.2163], ["Si", 0.2448, 0.0155, 0.1227], ["O", 0.3338, 0.1185, 0.1119], ["O", 0.9476, 0.2012, 0.2521], ["Al", 0.579, 0.592, 0.8174], ["Al", 0.0449, 0.7396, 0.029], ["O", 0.9372, 0.8263, 0.9789], ["Al", 0.9254, 0.323, 0.1512], ["Al", 0.1109, 0.8571, 0.5941], ["Si", 0.718, 0.4174, 0.9247], ["O", 0.4749, 0.8604, 0.1039], ["O", 0.8323, 0.9606, 0.3804], ["O", 0.6127, 0.5052, 0.9328], ["O", 0.9351, 0.3374, 0.4654], ["Al", 0.5472, 0.0343, 0.621], ["O", 0.4546, 0.6386, 0.4396], ["O", 0.1804, 0.1424, 0.6139], ["Al", 0.0537, 0.1172, 0.6866], ["Al", 0.8623, 0.2616, 0.3616], ["O", 0.976, 0.635, 0.1325], ["O", 0.815, 0.4746, 0.8445], ["O", 0.9856, 0.5907, 0.7719], ["O", 0.4048, 0.4818, 0.5886], ["Al", 0.3129, 0.3259, 0.9075], ["Al", 0.4797, 0.8001, 0.7484], ["O", 0.2718, 0.9252, 0.0189], ["Al", 0.6049, 0.959, 0.0929], ["Al", 0.3791, 0.3407, 0.6513], ["O", 0.4256, 0.6069, 0.8035], ["O", 0.3389, 0.2694, 0.5161], ["O", 0.4071, 0.8451, 0.8681], ["O", 0.9563, 0.3851, 0.6864], ["O", 0.3957, 0.7474, 0.6332], ["O", 0.8094, 0.3611, 0.2532], ["Si", 0.4832, 0.5104, 0.4674], ["O", 0.771, 0.5755, 0.2238], ["Al", 0.2219, 0.4019, 0.1005], ["Al", 0.3042, 0.3427, 0.3799], ["O", 0.4053, 0.0725, 0.5976], ["O", 0.9183, 0.7585, 0.33], ["O", 0.8071, 0.8918, 0.7386], ["O", 0.0564, 0.9654, 0.6873], ["O", 0.1986, 0.5597, 0.1457], ["Al", 0.3599, 0.7588, 0.4792], ["O", 0.7776, 0.7995, 0.136], ["Al", 0.9764, 0.1013, 0.1377], ["Al", 0.3348, 0.6061, 0.657], ["O", 0.7542, 0.1728, 0.4136], ["Al", 0.6848, 0.8746, 0.8142], ["O", 0.0423, 0.1753, 0.8179], ["Al", 0.7558, 0.1244, 0.56], ["O", 0.1913, 0.2891, 0.0003], ["O", 0.5646, 0.9254, 0.7229], ["O", 0.3451, 0.7179, 0.243], ["O", 0.3119, 0.3571, 0.2191], ["Si", 0.9467, 0.4605, 0.8039], ["O", 0.4326, 0.8646, 0.4003], ["O", 0.0895, 0.5977, 0.3336], ["Si", 0.6382, 0.2709, 0.7305], ["O", 0.2231, 0.8609, 0.4913], ["O", 0.5116, 0.2315, 0.1812], ["O", 0.0417, 0.5327, 0.5418], ["O", 0.1313, 0.6766, 0.92], ["Si", 0.2574, 0.6915, 0.1442], ["O", 0.7744, 0.4042, 0.0564], ["O", 0.1948, 0.4265, 0.4207], ["Al", 0.4142, 0.855, 0.2564], ["O", 0.4418, 0.4115, 0.3725], ["O", 0.6837, 0.2963, 0.8604], ["Al", 0.6994, 0.0224, 0.3612], ["O", 0.5085, 0.3009, 0.7081], ["O", 0.6092, 0.7401, 0.8144], ["O", 0.3344, 0.7008, 0.0199], ["Si", 0.9398, 0.4389, 0.5581], ["O", 0.5892, 0.4507, 0.193], ["O", 0.6331, 0.541, 0.6905], ["Si", 0.7245, 0.4547, 0.185], ["O", 0.962, 0.2258, 0.0431], ["O", 0.2839, 0.9428, 0.2401]]}, "structure_after_r2scan": {"lattice_angstrom": [[11.327, -0.254, -0.444], [-0.254, 12.121, -0.059], [-0.444, -0.059, 11.298]], "sites_fractional": [["O", 0.121, 0.0574, 0.1298], ["Al", 0.4748, 0.3588, 0.2279], ["O", 0.4457, 0.2761, 0.997], ["O", 0.6743, 0.1716, 0.6616], ["Al", 0.0619, 0.2621, 0.9262], ["O", 0.8663, 0.0094, 0.1272], ["Si", 0.9377, 0.87, 0.3859], ["Si", 0.1043, 0.654, 0.7817], ["Si", 0.6874, 0.5082, 0.5848], ["O", 0.2972, 0.3668, 0.7752], ["O", 0.0411, 0.4015, 0.896], ["Al", 0.3367, 0.5827, 0.9097], ["O", 0.0543, 0.424, 0.1575], ["Si", 0.4697, 0.1733, 0.0844], ["O", 0.9104, 0.0827, 0.6056], ["Si", 0.0675, 0.5548, 0.2049], ["Al", 0.2029, 0.955, 0.3662], ["Al", 0.9172, 0.9402, 0.6486], ["O", 0.5858, 0.9518, 0.2425], ["Si", 0.1267, 0.5094, 0.462], ["O", 0.1214, 0.7537, 0.6972], ["O", 0.6533, 0.378, 0.6082], ["O", 0.5714, 0.0969, 0.0421], ["O", 0.2328, 0.5952, 0.7888], ["O", 0.7065, 0.9217, 0.9764], ["Si", 0.3524, 0.8428, 0.9737], ["O", 0.6619, 0.0168, 0.5189], ["O", 0.0489, 0.9464, 0.3462], ["Si", 0.8308, 0.8922, 0.0639], ["O", 0.8146, 0.5008, 0.5303], ["O", 0.5988, 0.5582, 0.4819], ["Si", 0.3021, 0.1357, 0.5395], ["O", 0.9636, 0.8518, 0.5318], ["O", 0.2532, 0.0867, 0.4125], ["O", 0.3211, 0.4703, 0.0013], ["O", 0.1525, 0.7675, 0.1447], ["O", 0.2007, 0.5874, 0.5571], ["Al", 0.8503, 0.69, 0.2143], ["Si", 0.2465, 0.0092, 0.1135], ["O", 0.3464, 0.0991, 0.0848], ["O", 0.9544, 0.2097, 0.2519], ["Al", 0.599, 0.6126, 0.8197], ["Al", 0.0348, 0.7438, 0.0358], ["O", 0.9367, 0.8432, 0.9975], ["Al", 0.9266, 0.3244, 0.1437], ["Al", 0.1171, 0.8528, 0.5948], ["Si", 0.7379, 0.44, 0.9231], ["O", 0.4659, 0.8764, 0.0642], ["O", 0.8124, 0.9235, 0.3703], ["O", 0.6386, 0.527, 0.9383], ["O", 0.8529, 0.2795, 0.498], ["Al", 0.5641, 0.0482, 0.6252], ["O", 0.3845, 0.6309, 0.4244], ["O", 0.1978, 0.15, 0.6242], ["Al", 0.0686, 0.1089, 0.6852], ["Al", 0.8444, 0.2402, 0.3452], ["O", 0.9729, 0.6321, 0.1301], ["O", 0.8486, 0.5057, 0.8734], ["O", 0.0059, 0.5626, 0.7301], ["O", 0.4075, 0.4846, 0.5929], ["Al", 0.3255, 0.3352, 0.9221], ["Al", 0.4765, 0.8171, 0.7435], ["O", 0.2438, 0.9156, 0.0065], ["Al", 0.595, 0.9638, 0.0814], ["Al", 0.3793, 0.3473, 0.6572], ["O", 0.4433, 0.5939, 0.8058], ["O", 0.3429, 0.2696, 0.515], ["O", 0.3706, 0.8427, 0.8381], ["O", 0.9036, 0.3709, 0.6998], ["O", 0.3978, 0.7359, 0.6303], ["O", 0.8169, 0.36, 0.2606], ["Si", 0.4592, 0.5286, 0.4639], ["O", 0.7731, 0.5684, 0.2265], ["Al", 0.2185, 0.4092, 0.1042], ["Al", 0.311, 0.3399, 0.3772], ["O", 0.4187, 0.0777, 0.5936], ["O", 0.9346, 0.7494, 0.3296], ["O", 0.8171, 0.8989, 0.7439], ["O", 0.0758, 0.9638, 0.6855], ["O", 0.2073, 0.5684, 0.1614], ["Al", 0.363, 0.7678, 0.4769], ["O", 0.7763, 0.7942, 0.1408], ["Al", 0.9821, 0.1081, 0.14], ["Al", 0.3274, 0.5992, 0.6645], ["O", 0.7466, 0.1353, 0.3765], ["Al", 0.6944, 0.8848, 0.8178], ["O", 0.0508, 0.1689, 0.816], ["Al", 0.7757, 0.1376, 0.544], ["O", 0.2013, 0.2926, 0.0041], ["O", 0.5681, 0.942, 0.7321], ["O", 0.378, 0.74, 0.2267], ["O", 0.3131, 0.3503, 0.2178], ["Si", 0.9546, 0.4599, 0.8025], ["O", 0.4513, 0.8661, 0.4148], ["O", 0.066, 0.5728, 0.3443], ["Si", 0.6333, 0.2917, 0.7143], ["O", 0.2244, 0.8494, 0.4834], ["O", 0.5039, 0.2211, 0.2187], ["O", 0.0239, 0.4327, 0.5148], ["O", 0.0833, 0.6796, 0.9165], ["Si", 0.2673, 0.6974, 0.145], ["O", 0.7886, 0.4013, 0.0602], ["O", 0.2016, 0.4202, 0.4018], ["Al", 0.4414, 0.8754, 0.2617], ["O", 0.4517, 0.4166, 0.3783], ["O", 0.7016, 0.3308, 0.8412], ["Al", 0.6869, 0.9954, 0.3663], ["O", 0.4955, 0.2785, 0.7245], ["O", 0.6057, 0.7588, 0.8184], ["O", 0.3208, 0.7044, 0.0067], ["Si", 0.8993, 0.3989, 0.5606], ["O", 0.5925, 0.4329, 0.1821], ["O", 0.6779, 0.577, 0.7027], ["Si", 0.731, 0.4482, 0.1866], ["O", 0.9645, 0.2254, 0.0384], ["O", 0.2953, 0.947, 0.2389]]}, "run_times": ["r²SCAN and HSE06 on the channel in our DFT code, 2 runs (3 to 12 atoms): 8 to 30 s each on 16 vCPUs (AMD EPYC, Intel Xeon).", "melt, quench and vibrations of the glass with PET-MAD, 6 runs (116 atoms): 2,317 to 2,415 s each on 4 vCPUs (AMD EPYC).", "r²SCAN relaxation of the glass in our DFT code, 6 runs (116 atoms): 118 to 211 s each on 16 vCPUs (AMD EPYC, Intel Xeon).", "levels of the glass in our DFT code, once with HSE06 and twice with dielectric-dependent PBE0, 6 runs (116 atoms): 167 to 314 s each on 16 vCPUs (AMD EPYC, Intel Xeon).", "melt and quench of the film with PET-MAD, 16 runs (147 atoms): 955 to 2,383 s each on 4 vCPUs (AMD EPYC, Intel Xeon).", "relaxation of the sheet on the film with PET-MAD and D3, 16 runs (183 atoms): 192 to 834 s each on 4 vCPUs (AMD EPYC, Intel Xeon).", "r²SCAN+rVV10 relaxation of the stack in our DFT code, 16 runs (183 atoms): 45 to 253 s each on 16 vCPUs (AMD EPYC, Intel Xeon)."]}